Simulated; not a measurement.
{"formula": "FeCo4Ge", "space_group": "C2/m", "property": "magnetic ground state among collinear orders", "method": {"name": "r²SCAN", "program": "dft", "known_error": "On metals of V to Ni other than oxides and halides in our tests, it told rightly whether a magnet has a net moment or is an antiferromagnet in 82 of 96, made strong magnets' net moments 14% too large on average, and gave moments to 13 of 22 that have no magnetic order. Its competing phases and elements may have used one too. Put on one zero, their energies agreed within 0.13 meV per atom in nine of ten, but about one magnetic run in fifty ended in another state."}, "notes": ["The moments are spins alone, and a site's is that within a sphere whose radius is about 0.4 of its atom's shortest bond.", "A label such as Co1 counts that element's sites, in the structure's order.", "Moments that are too large can reverse the polarisation's sign, as they do in iron.", "r²SCAN puts the magnetic metals Cr, Fe and Co too low in energy beside many of their compounds, so one that has been made can seem unstable, most of all where that element is among its competing phases.", "In our tests r²SCAN made most magnetic metals' net moments too large, a few by over half. A weak moment can be several times too large, and even a large one may not be real."], "caution": "Some of these results are doubtful; see the notes after them.", "structure": {"cell": {"a": 8.923, "b": 2.91, "c": 5.577, "beta": 107.99}, "sites": [["Fe", "2a", 0, 0, 0], ["Co", "4i", 0.3319, 0, 0.1611], ["Co", "4i", 0.334, 0, 0.6694], ["Ge", "2c", 0, 0, 0.5]], "relaxed_in": "r²SCAN", "starting_structure": "a calculated one from the Alexandria database"}, "values": {"magnetic_order": "ferromagnetic", "kind_of_order_is_decided_in_this_method": true, "net_moment_μB_per_formula_unit": 9.66, "magnetisation_T": 1.63, "site_moments_μB": {"Fe": 3.02, "Co1": 1.83, "Co2": 1.76}, "spin_polarisation_at_fermi_level_percent": -60, "list_of_orders": [{"order": "parallel spins", "energy_meV_per_magnetic_atom": 0}, {"order": "spins opposed in none of the Co1–Co1 pairs at 2.42 Å, none of the Co1–Fe pairs at 2.45 Å and all of the Co2–Co2 pairs at 2.49 Å", "energy_meV_per_magnetic_atom": 53}, {"order": "spins opposed in half of the Co1–Co1 pairs at 2.42 Å, none of the Co1–Fe pairs at 2.45 Å and half of the Co2–Co2 pairs at 2.49 Å", "energy_meV_per_magnetic_atom": 140}, {"order": "spins opposed in all of the Co1–Co1 pairs at 2.42 Å, none of the Co1–Fe pairs at 2.45 Å and none of the Co2–Co2 pairs at 2.49 Å", "energy_meV_per_magnetic_atom": 157}, {"order": "Co opposed to Fe (spins opposed in none of the Co1–Co1 pairs at 2.42 Å, all of the Co1–Fe pairs at 2.45 Å and none of the Co2–Co2 pairs at 2.49 Å)", "energy_meV_per_magnetic_atom": 320}]}, "ground_state": {"method": "r²SCAN", "program": "dft", "energy_above_hull_meV_per_atom": 89}, "notes_on_the_results": {"notes": ["By their coarse meshes of k-points, the list's energies can be several meV off.", "The polarisation is averaged over about 0.1 eV, and is negative since it favours the minority spin.", "The crystal's relaxation moved far from the starting structure.", "This is the lowest state found from 31 collinear starts. The list's distances and energies, per Fe or Co atom, are from rougher runs with fewer k-points, on the structure relaxed from parallel spins. With the two compared states relaxed and with the full k-points, the best other state lies 48 meV per Fe or Co atom higher. The list leaves out further states, from +211 up."]}}